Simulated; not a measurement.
{"material": "amorphous SiO₂/largely crystalline HfO₂ with an oxide layer of Ag, at 10.9×10¹⁴ cations/cm²", "family": "thinner and thicker dipole layers between amorphous silica and largely crystalline hafnia", "design": {"dopant": "Ag", "codopant": null, "share": 50, "cations": 12}, "added_cations_1e14_per_cm2": {"Ag": 10.88}, "method": "Learned potentials made this structure. NEP89 quenched the two films, and PET-MAD relaxed them, and then, with every mass set to 25 u, melted the middle of the stack at 5000 K, held it at 3200 K for 4.5 ps, cooled it to 1400 K in 9 ps and then to 100 K, and relaxed it. r²SCAN at 500 eV (PAW, Γ point, dipole correction) then relaxed it for up to 12 steps, towards 0.12 eV/Å. Atoms tagged 0 stayed where the potentials put them, and those tagged 2 moved as one body. The undoped stacks' and crystalline oxides' values were calculated beforehand in the DFT code, with the same PAW files. A threshold shift is the vacuum step of a blank, which is the same stack with a layer of HfO₂, less this stack's. The blank's layer has as many cations as this one. What HSE06 adds to the blank is taken from a blank with eight. No cell was tested for whether bonds still join the silica to the hafnia.", "check_against_measurements": "At this dose the method failed its check. With La, Al and Y, mean shifts from the blank were 0.37 V off, where predicting no shift gives 0.29, though the three came out in the measured order. From the stack with no layer, which wasn't the check's zero, they were 0.20 V off. The measured values were interpolated or scaled from other doses, and the other elements and quantities are unchecked at this one. No measured shift was compared for Ag.", "limits": "There is no silicon channel, gate metal or fixed charge, and the layer was put at the interface by hand. The potentials have no explicit long-range electrostatics. PET-MAD's energies favour large dipoles more than r²SCAN's do, so it probably exaggerates differences between layers. The slab's free faces can set its gap. The melt's height is fixed by an assumed volume for each oxide, which the added thickness mostly repeats.", "note": "This is one small glass. Its step scatters from glass to glass by 0.6 to 1.2 V, depending on the layer, so only the mean of many is a prediction. A state's shares are as the DFT code divides it among the atoms, and another division would give other shares.", "zero_of_the_shifts": "The blank only adds HfO₂ to HfO₂, which should shift nothing, yet its vacuum step lies 0.41 ± 0.05 V from that of the stack with no layer, for an unknown cause. So the zero of these shifts is unsure by about that much, and those from the blank were mostly more negative than the measured ones.", "threshold_shift_of_all_cells_V": {"mean": -1.134, "standard_error": 0.082, "cells": 111, "mean_from_the_stack_with_no_layer": -0.73}, "left_out_of_the_mean_because": "the gap was under 0.2 eV", "r2SCAN": {"vacuum_step_hafnia_less_silica_eV": -0.867, "slab_gap_eV": 0.09, "highest_filled_state_shares": {"O": 0.4, "Si": 0.02, "Hf": 0.01, "Ag": 0.58}, "lowest_empty_state_shares": {"O": 0.38, "Si": 0.02, "Hf": 0.01, "Ag": 0.59}, "threshold_shift_V": -1.115, "largest_force_left_eV_per_angstrom": 0.09, "dopants": {"Ag": {"effective_coordination_number": 2.1, "oxygen_bond_angstrom": 2.201, "share_of_its_oxygens_on_Si": 0.53, "share_of_its_oxygens_on_Hf": 0.6}}, "Si_O_Si_bridges": 44, "oxygens_on_one_Si": 8, "O_O_bonds": 0}, "structure_from_the_learned_potentials": {"cell_angstrom": [10.5, 10.5, 29.0], "elements": "O O O O Si O Si O O O O O Si O O Si Si Si O Si Si O O O Si O Si O O Si O O O Si O O O O O Si Si O O Si O O O O O Si Si O O O O O O Si Si O Si O O O Si Si O O Si O O Si O O Hf Hf O O O O O O O O O Hf Hf O Hf O Hf Hf Hf Hf O O Hf O Hf O O O O O O O O Hf Hf O Hf Hf Hf O O O Hf O O O O O O Hf O Hf O O O O O O Hf Hf O O O Hf O O O O Hf Hf Ag Ag Ag Ag Ag Ag O O Ag Ag O Ag Ag Ag O O O Ag", "tags": "101100001101111010111001000011101101111100010001011101000000111001010010112112121122211212111222212212111212222211222221211211111212212111122212111111111111111111", "positions_angstrom": [[4.116, 8.47, 9.748], [8.443, 6.073, 7.548], [4.284, 5.012, 12.531], [5.114, 10.246, 11.439], [9.724, 2.888, 8.029], [2.887, 0.908, 7.734], [4.263, 3.494, 6.701], [10.034, 6.24, 5.538], [0.759, 9.303, 9.863], [0.708, 3.025, 10.386], [4.219, 4.968, 6.034], [8.716, 6.048, 10.288], [3.682, 1.731, 8.888], [4.814, 5.992, 10.148], [3.629, 3.438, 14.537], [7.697, 0.242, 5.559], [1.733, 2.194, 11.236], [8.454, 5.959, 5.914], [6.839, 1.758, 10.763], [4.684, 3.451, 15.762], [5.144, 6.115, 11.727], [3.634, 6.554, 7.896], [2.22, 6.694, 5.732], [2.292, 3.138, 12.448], [1.938, 1.7, 6.647], [7.77, 4.581, 5.324], [6.352, 8.117, 5.818], [4.83, 7.526, 5.674], [7.44, 4.08, 9.157], [5.978, 0.468, 10.254], [8.329, 3.73, 11.517], [3.028, 2.708, 5.945], [8.917, 8.748, 8.632], [8.619, 5.218, 8.902], [8.655, 2.882, 6.842], [8.992, 2.056, 9.267], [4.731, 7.657, 12.193], [4.302, 2.069, 16.561], [3.048, 1.753, 10.353], [7.906, 2.857, 10.198], [7.491, 9.409, 8.202], [9.236, 10.458, 5.115], [0.541, 7.594, 7.633], [1.085, 9.699, 11.448], [6.641, 9.567, 5.086], [3.904, 3.24, 8.294], [10.012, 4.357, 8.664], [6.909, 9.823, 9.631], [6.643, 8.289, 7.401], [3.64, 6.917, 9.459], [8.245, 5.37, 11.744], [2.638, 9.267, 11.807], [7.672, 0.173, 7.193], [0.049, 8.965, 12.428], [0.144, 10.117, 7.4], [0.609, 8.67, 5.231], [5.844, 3.1, 6.53], [0.024, 8.908, 8.481], [0.727, 7.261, 6.032], [7.322, 1.73, 5.007], [3.054, 4.273, 13.304], [1.044, 0.803, 11.73], [2.226, 6.736, 10.18], [1.306, 0.767, 5.475], [0.179, 10.134, 5.77], [4.136, 8.928, 11.312], [0.671, 2.4, 7.448], [2.123, 5.52, 13.826], [3.73, 6.478, 6.299], [7.495, 7.1, 5.272], [5.095, 0.989, 9.02], [7.357, 3.101, 5.913], [2.764, 6.925, 18.285], [5.173, 1.692, 20.322], [7.56, 7.044, 23.565], [1.361, 3.55, 19.831], [9.318, 5.516, 16.4], [8.708, 1.794, 23.993], [5.265, 3.499, 18.538], [9.034, 3.546, 22.18], [10.405, 1.784, 20.345], [0.033, 7.197, 18.306], [3.458, 5.291, 23.991], [1.06, 3.542, 21.987], [1.021, 8.794, 23.946], [1.381, 0.034, 19.83], [9.205, 1.786, 18.733], [8.709, 8.792, 23.993], [6.662, 3.545, 19.872], [6.309, 3.546, 21.981], [3.906, 8.767, 18.491], [3.936, 1.792, 18.614], [1.379, 6.994, 19.86], [7.56, 3.544, 23.567], [3.464, 8.798, 23.99], [6.268, 8.796, 23.934], [4.9, 8.796, 22.46], [3.83, 8.538, 16.337], [10.152, 8.795, 22.471], [3.463, 1.795, 23.989], [6.184, 3.219, 15.133], [3.779, 3.544, 22.172], [10.455, 0.041, 18.377], [2.766, 3.545, 18.331], [10.432, 8.795, 20.371], [3.784, 7.045, 22.18], [5.276, 7.047, 18.324], [4.899, 1.796, 22.46], [7.563, 0.043, 23.566], [1.019, 1.796, 23.948], [10.151, 1.795, 22.472], [2.313, 3.543, 23.57], [6.525, 0.021, 19.834], [2.75, 0.046, 18.27], [9.032, 7.048, 22.175], [6.263, 5.295, 23.937], [2.313, 7.044, 23.571], [6.31, 7.043, 21.979], [1.062, 7.047, 21.986], [7.723, 5.322, 19.949], [3.783, 0.047, 22.173], [5.198, 5.348, 20.318], [7.983, 10.499, 18.202], [2.318, 0.044, 23.572], [5.242, 10.467, 18.306], [6.587, 7.064, 19.849], [4.511, 4.911, 16.505], [2.431, 1.783, 20.092], [7.722, 1.742, 20.103], [1.016, 5.299, 23.938], [2.451, 8.76, 20.006], [8.706, 5.297, 23.99], [4.897, 5.294, 22.462], [3.982, 5.219, 18.604], [6.267, 1.797, 23.934], [5.162, 8.776, 20.278], [10.42, 5.344, 20.223], [9.206, 5.282, 18.47], [7.717, 8.828, 20.188], [9.036, 0.044, 22.181], [1.062, 0.043, 21.991], [6.311, 0.044, 21.98], [9.181, 8.823, 18.794], [10.147, 5.298, 22.466], [0.679, 6.744, 12.101], [1.374, 7.864, 16.608], [6.095, 6.795, 16.224], [8.441, 7.096, 14.682], [0.476, 5.467, 15.141], [6.896, 1.175, 14.75], [10.477, 3.482, 18.36], [2.478, 5.27, 20.131], [3.321, 6.997, 14.953], [8.911, 9.575, 13.715], [9.171, 5.877, 12.94], [1.434, 4.887, 10.156], [4.371, 0.03, 15.82], [7.493, 9.383, 16.081], [8.032, 3.474, 18.262], [8.006, 7.188, 18.259], [6.701, 5.836, 12.024], [7.714, 4.454, 15.704]]}, "structure_after_r2SCAN": {"cell_angstrom": [10.5, 10.5, 29.0], "elements": "O O O O Si O Si O O O O O Si O O Si Si Si O Si Si O O O Si O Si O O Si O O O Si O O O O O Si Si O O Si O O O O O Si Si O O O O O O Si Si O Si O O O Si Si O O Si O O Si O O Hf Hf O O O O O O O O O Hf Hf O Hf O Hf Hf Hf Hf O O Hf O Hf O O O O O O O O Hf Hf O Hf Hf Hf O O O Hf O O O O O O Hf O Hf O O O O O O Hf Hf O O O Hf O O O O Hf Hf Ag Ag Ag Ag Ag Ag O O Ag Ag O Ag Ag Ag O O O Ag", "tags": "101100001101111010111001000011101101111100010001011101000000111001010010112112121122211212111222212212111212222211222221211211111212212111122212111111111111111111", "positions_angstrom": [[4.139, 8.49, 9.717], [8.443, 6.073, 7.548], [4.597, 4.777, 12.09], [5.161, 10.231, 11.44], [9.724, 2.888, 8.029], [2.887, 0.908, 7.734], [4.263, 3.494, 6.701], [10.034, 6.24, 5.538], [0.83, 9.237, 9.849], [0.726, 2.919, 10.409], [4.219, 4.968, 6.034], [8.819, 6.073, 10.257], [3.716, 1.712, 8.864], [5.15, 6.123, 9.965], [4.26, 3.099, 14.085], [7.697, 0.242, 5.559], [1.779, 2.079, 11.226], [8.454, 5.959, 5.914], [6.865, 1.772, 10.778], [5.327, 2.996, 15.3], [5.397, 6.083, 11.562], [3.634, 6.554, 7.896], [2.22, 6.694, 5.732], [2.425, 3.041, 12.38], [1.938, 1.7, 6.647], [7.77, 4.581, 5.324], [6.352, 8.117, 5.818], [4.83, 7.526, 5.674], [7.454, 4.103, 9.191], [6.013, 0.484, 10.257], [8.42, 3.744, 11.508], [3.028, 2.708, 5.945], [8.922, 8.756, 8.654], [8.634, 5.228, 8.894], [8.655, 2.882, 6.842], [8.996, 2.058, 9.266], [4.842, 7.572, 12.104], [4.947, 1.597, 16.075], [3.064, 1.648, 10.316], [7.934, 2.87, 10.212], [7.491, 9.409, 8.202], [9.236, 10.458, 5.115], [0.541, 7.594, 7.633], [1.182, 9.598, 11.431], [6.641, 9.567, 5.086], [3.904, 3.24, 8.294], [10.012, 4.357, 8.664], [6.924, 9.822, 9.641], [6.643, 8.289, 7.401], [3.805, 6.911, 9.433], [8.439, 5.384, 11.72], [2.728, 9.178, 11.815], [7.672, 0.173, 7.193], [0.205, 8.738, 12.38], [0.144, 10.117, 7.4], [0.609, 8.67, 5.231], [5.844, 3.1, 6.53], [0.024, 8.908, 8.481], [0.727, 7.261, 6.032], [7.322, 1.73, 5.007], [3.502, 4.048, 13.049], [1.106, 0.691, 11.756], [2.474, 6.545, 10.263], [1.306, 0.767, 5.475], [0.179, 10.134, 5.77], [4.224, 8.893, 11.29], [0.671, 2.4, 7.448], [2.728, 5.342, 13.669], [3.73, 6.478, 6.299], [7.495, 7.1, 5.272], [5.142, 1.001, 9.009], [7.357, 3.101, 5.913], [3.659, 6.426, 17.856], [6.114, 1.144, 19.885], [8.514, 6.468, 23.166], [2.269, 2.991, 19.45], [9.981, 4.895, 16.071], [9.662, 1.219, 23.594], [6.166, 2.939, 18.066], [9.988, 2.97, 21.781], [11.36, 1.208, 19.93], [0.903, 6.567, 17.946], [4.412, 4.715, 23.591], [2.014, 2.966, 21.588], [1.975, 8.218, 23.546], [2.304, -0.532, 19.433], [10.122, 1.217, 18.347], [9.663, 8.217, 23.594], [7.541, 2.962, 19.457], [7.263, 2.971, 21.581], [4.843, 8.2, 18.162], [4.83, 1.266, 18.218], [2.296, 6.442, 19.477], [8.514, 2.969, 23.167], [4.418, 8.222, 23.59], [7.222, 8.22, 23.535], [5.854, 8.221, 22.061], [4.977, 8.054, 15.922], [11.106, 8.219, 22.072], [4.417, 1.219, 23.59], [6.817, 2.77, 14.656], [4.734, 2.969, 21.773], [11.382, -0.539, 17.974], [3.661, 2.99, 17.958], [11.378, 8.22, 19.951], [4.738, 6.469, 21.781], [6.182, 6.469, 17.936], [5.853, 1.221, 22.06], [8.517, -0.533, 23.167], [1.973, 1.22, 23.549], [11.105, 1.22, 22.073], [3.267, 2.967, 23.171], [7.467, -0.529, 19.454], [3.694, -0.527, 17.85], [9.986, 6.472, 21.776], [7.217, 4.72, 23.538], [3.267, 6.469, 23.171], [7.264, 6.467, 21.579], [2.016, 6.472, 21.587], [8.646, 4.733, 19.579], [4.737, -0.528, 21.774], [6.135, 4.752, 19.899], [8.907, 9.947, 17.833], [3.272, -0.532, 23.172], [6.208, 9.907, 17.86], [7.514, 6.484, 19.453], [5.221, 4.406, 16.112], [3.374, 1.212, 19.681], [8.664, 1.181, 19.718], [1.97, 4.723, 23.539], [3.393, 8.206, 19.634], [9.66, 4.722, 23.59], [5.851, 4.718, 22.063], [4.87, 4.677, 18.224], [7.221, 1.222, 23.534], [6.101, 8.222, 19.86], [11.363, 4.761, 19.847], [10.093, 4.684, 18.148], [8.648, 8.269, 19.802], [9.99, -0.531, 21.781], [2.016, -0.532, 21.591], [7.265, -0.532, 21.581], [10.083, 8.253, 18.41], [11.101, 4.722, 22.066], [0.86, 6.61, 11.867], [2.083, 7.275, 16.245], [6.623, 6.201, 15.67], [9.233, 6.8, 14.968], [1.099, 5.044, 14.866], [7.357, 0.678, 14.475], [11.375, 2.926, 17.977], [3.405, 4.733, 19.723], [4.017, 6.823, 14.539], [9.056, 9.189, 13.663], [9.502, 5.834, 12.829], [1.589, 4.714, 10.053], [5.001, -0.413, 15.457], [7.626, 8.948, 16.087], [8.916, 2.889, 17.857], [8.904, 6.621, 17.891], [6.928, 5.929, 12.053], [8.338, 3.932, 15.349]]}, "run_times": ["melt and quench of 2 cells with the learned potential PET-MAD, 64 runs (162 atoms): 2,714 to 6,648 s each on 4 vCPUs (AMD EPYC, Intel Xeon).", "r²SCAN relaxation, 126 runs (162 atoms): 126 to 1,139 s each on 16 vCPUs (AMD EPYC, Intel Xeon).", "HSE06 single point, 3 runs (162 atoms): 479 to 527 s each on 16 vCPUs (AMD EPYC)."]}